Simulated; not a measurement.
{"formula": "Cu2FeGeS4", "space_group": "I-4", "property": "band gap and magnetic moments under pressure", "method": {"name": "r²SCAN, from cells of slightly less and more volume with the shape and atoms relaxed, at 0 K", "program": "dft", "known_error": "In our tests of r²SCAN on nine mostly stiff crystals without moments, the gap's dE/d ln V was on average 1.0 eV from the measured one and its dE/dP 7 meV per GPa, though a soft crystal's error per GPa can be many times that, and those tests say nothing of a magnet's slopes."}, "notes": ["The remaining notes are on the crystal's structure and ground state.", "r²SCAN can choose the wrong magnetic order, or give one to a crystal that really has none."], "caution": "Some of these results are doubtful; see the notes after them.", "structure": {"cell": {"a": 5.264, "c": 10.653}, "sites": [["Cu", "2a", 0, 0, 0], ["Cu", "2c", 0, 0.5, 0.25], ["Fe", "2b", 0, 0, 0.5], ["Ge", "2d", 0, 0.5, 0.75], ["S", "8g", 0.2485, 0.2543, 0.6264]], "relaxed_in": "r²SCAN", "starting_structure": "a calculated one from the Alexandria database"}, "values": {"gap_slope_with_pressure_meV_per_GPa": 5.6, "gap_slope_with_log_volume_eV": -0.45, "least_direct_gap_slope_with_log_volume_eV": 0.51, "log_moment_slope_with_log_volume": 0.2, "hydrostatic_bulk_modulus_GPa": 81.2}, "ground_state": {"method": "r²SCAN", "program": "dft", "energy_above_hull_meV_per_atom": 0, "band_gap_eV": 0.64, "magnetic_order": "antiferromagnetic"}, "notes_on_the_results": {"notes": ["With 2% less and more volume (steps of 0.02 in ln V), and the shape and atoms relaxed, in the same magnetic order, the pressure changes by +1.70 and −1.55 GPa, which is a bulk modulus of 81.2 GPa. Each 1% of volume changes a by 0.36% and c by 0.28%.", "The r²SCAN gap changes by +7 meV when squeezed and by −11 meV when stretched, so dE/d ln V is −0.45 eV and dE/dP is 5.6 meV per GPa.", "The least direct gap changes by −11 meV when squeezed and by +9 meV when stretched, so its dE/d ln V is 0.51 eV and its dE/dP is −6.2 meV per GPa.", "The integral of the spin density's size, which is 0.48 μB per atom, changes by −0.40% when squeezed and by +0.38% when stretched, so d ln m/d ln V is 0.20.", "A slope of under 1 eV in the volume is within the method's error, so even its sign is unsure.", "The remaining notes are on the crystal's structure and ground state.", "Without a U, the gap in r²SCAN of a compound with moments on an open d shell can be several times too narrow."]}, "run_times": {"this_property": ["r²SCAN relaxation in a fixed cell, 9 runs (16 atoms, 140 k-points, spin-polarised): from 48 s (1 step) to 2.0 min (4 steps) on 16 vCPUs (AMD EPYC), summing to 12 min.", "r²SCAN single point with band energies, 3 runs (16 atoms, 140 k-points, spin-polarised): from 52 s (bands at 66 k-points) to 56 s (bands at 67 k-points) on 16 vCPUs (AMD EPYC), summing to 2.7 min.", "Together these used 4.0 vCPU-hours."]}}